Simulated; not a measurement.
{"formula": "Y2O3", "space_group": "Ia-3", "property": "the gap and the moments in a hybrid functional", "method": {"name": "a hybrid functional, starting from the crystal as relaxed in r²SCAN", "program": "dft", "settings": {"hybrid": "r2SCANh"}, "run_in": "r²SCANh", "as_run": ["The DFT code calculated the crystal as relaxed in r²SCAN, with no atom moved, in r²SCANh, which has 10% exact exchange at every range, with the rest of exchange and correlation from r²SCAN."], "in_general": "Bands and any moments are made self-consistent in the hybrid from the ground state's magnetic order, with atoms held and without spin–orbit coupling. The less a crystal screens, the more exact exchange it needs. In our tests against 125 nonmagnetic solids' measured gaps, HSE06 was mostly nearer where PBE0 gave under 5 eV, which averaged 0.5 too wide. PBE0 was nearer above. Beyond 6.5 eV both fell short. The DFT code gives the levels and the moments, and our own scripts find the band edges among them."}, "notes": ["The DFT code calculated the crystal as relaxed in r²SCAN, with no atom moved, in r²SCANh, which has 10% exact exchange at every range, with the rest of exchange and correlation from r²SCAN."], "structure": {"cell": {"a": 10.61}, "sites": [["Y", "8a", 0, 0, 0], ["Y", "24d", 0.2825, 0, 0.25], ["O", "48e", 0.0983, 0.1408, 0.6299]], "relaxed_in": "r²SCAN", "starting_structure": "a measured one from the Crystallography Open Database"}, "values": {"band_gap_by_r²SCANh_in_eV": 5.46}, "notes_on_the_results": {"notes": ["Band gap (r²SCANh): 5.46 eV, indirect, from a point near k = (0.53, 0, 0) to Γ. The least direct gap is 5.50 eV, at Γ. r²SCAN's own gap is 4.67 eV, and its least direct gap is 4.70 eV. Here k is in the reciprocal axes of the conventional cell."]}, "run_times": {"this_calculation": ["r²SCANh single point with band energies (40 atoms, 2×2×2 k-mesh, bands at 2 k-points): 4.3 min on 16 vCPUs (Intel Xeon)."]}}